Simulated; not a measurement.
{"formula": "ZrNiPdGa", "space_group": "F-43m", "property": "orbital make-up of the electronic states", "method": {"name": "r²SCAN, with Löwdin's projections of the states", "program": "our DFT code", "known_error": "In our tests on 61 crystals, our DFT code and VASP agreed within 0.05 eV on a centre and 1 point on a share nine times in ten, but another choice of orbitals often changes a share by 10 to 60% of itself, and typically moves a centre by 0.1 eV, or by 0.3 for an early metal's d and 0.7 for a metal's p."}, "notes": ["Our DFT code projects the states on free atoms' orbitals, made orthogonal by Löwdin's method, and our own script averages over energy, so counts and shares are approximate.", "A shell's centre is the mean energy of the middle 80% of its filled states, over all its element's atoms, and its marks are the means around their 10% and 90% points. Its count includes its share of the bonds, so a formally empty shell has one too.", "Energies are from the Fermi level, and states are counted down to −12 eV, or −17 for Zr 4d, Ga 4s and Ga 4p. A shell may have gaps between its marks, so its centre is a mean and needn't be a level. Weight in a distant band can pull a mark far out, and the centre too.", "Densities of states are of both spins, and are converged to about 5%, except beside narrow peaks and in dips. Those at the Fermi level are averaged over about 0.1 eV, so beside a steep edge they take in its tail.", "The rest of the states lies in shells that aren't named, such as most elements' outer s, or in no orbital, as between the atoms. Most metals' empty p shells aren't projected on, so their neighbours' counts and shares take in part of that weight."], "values": {"filled_shells": {"Zr 4d": {"electrons_per_atom": 3.0, "centre_eV": -2.94, "lower_mark_eV": -6.0, "upper_mark_eV": -0.5}, "Ni 3d": {"electrons_per_atom": 8.9, "centre_eV": -1.9, "lower_mark_eV": -3.1, "upper_mark_eV": -0.8}, "Pd 4d": {"electrons_per_atom": 9.2, "centre_eV": -4.0, "lower_mark_eV": -5.2, "upper_mark_eV": -2.1}, "Ga 4s": {"electrons_per_atom": 1.2, "centre_eV": -7.22, "lower_mark_eV": -8.6, "upper_mark_eV": -2.5}, "Ga 4p": {"electrons_per_atom": 2.6, "centre_eV": -3.25, "lower_mark_eV": -5.6, "upper_mark_eV": -0.6}}, "states_at_the_fermi_level_per_eV_per_atom": 0.72, "mean_states_per_eV_per_atom_in_ranges_from_the_fermi_level": {"−1.5 to 0 eV": 0.6, "−0.3 to 0 eV": 0.63, "0 to 0.3 eV": 0.68, "0 to 1.5 eV": 0.39}, "shares_at_the_fermi_level_percent": {"Zr 4d": 33, "Ni 3d": 31, "Ga 4p": 16, "Pd 4d": 13, "Ga 4s": 1, "the rest": 7}, "states_at_the_fermi_level_per_eV_per_atom_of_its_element": {"Zr 4d": 0.96, "Ni 3d": 0.89, "Pd 4d": 0.37, "Ga 4s": 0.03, "Ga 4p": 0.45}}, "structure": {"cell": {"a": 6.255}, "sites": [["Zr", "4a", 0, 0, 0], ["Ni", "4c", 0.25, 0.25, 0.25], ["Pd", "4d", 0.75, 0.75, 0.75], ["Ga", "4b", 0.5, 0.5, 0.5]], "relaxed_in": "r²SCAN", "starting_structure": "a calculated one from the Open Quantum Materials Database"}, "ground_state": {"method": "r²SCAN", "program": "our DFT code", "energy_above_hull_meV_per_atom": 100, "magnetic_order": "none"}, "notes_on_the_results": {"notes": ["Within 1.5 eV of the Fermi level the density of states, per eV and atom and averaged over about 0.1 eV, is highest (1.08) at −0.80 eV. It stays above half of that from −0.93 to +0.28 eV. Within 1.5 eV of the Fermi level it is lowest (0.13) at −1.15 eV."]}, "run_times": {"this_property": ["Our DFT code, r²SCAN single point with density of states (4 atoms, 10×10×10 k-mesh, 18×18×18 k-mesh for the density of states): 20 s on 4 vCPUs (AMD EPYC)."]}}